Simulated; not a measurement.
{"material": "amorphous SiO₂/largely crystalline HfO₂ with an oxide layer of 75% Lu and 25% Sn", "family": "dipole layers between amorphous silica and largely crystalline hafnia", "design": {"dopant": "Sn", "codopant": "Lu", "share": 75}, "added_cations_1e14_per_cm2": {"Lu": 5.44, "Sn": 1.81}, "method": "Learned potentials made this structure. NEP89 quenched the two films, and PET-MAD relaxed them, and then, with every mass set to 25 u, melted the middle of the stack at 5000 K, held it at 3200 K for 4.5 ps, cooled it to 1400 K in 9 ps and then to 100 K, and relaxed it. r²SCAN at 500 eV (PAW, Γ point, dipole correction) then relaxed it for up to 12 steps, towards 0.12 eV/Å. Atoms tagged 0 stayed where the potentials put them, and those tagged 2 moved as one body. The undoped stacks' and crystalline oxides' values were calculated beforehand in the DFT code, with the same PAW files. A threshold shift is the vacuum step of a blank, which is the same stack with a layer of HfO₂, less this stack's.", "check_against_measurements": "This method missed its check: for six elements, differences between mean shifts were 0.32 V off, where 0.25 was allowed and predicting no change gives 0.44. That supports a large change's direction, and not its size. The other quantities are unchecked. No measured shift was compared for Lu. No measured shift was compared for Sn.", "limits": "There is no silicon channel, gate metal or fixed charge, and the layer was put at the interface by hand. The potentials have no explicit long-range electrostatics. PET-MAD's energies favour large dipoles more than r²SCAN's do, so it probably exaggerates differences between layers. The slab's free faces can set its gap. The melt's height is fixed by an assumed volume for each oxide, which the added thickness mostly repeats.", "note": "This is one small glass. Its step scatters from glass to glass by 0.6 to 1.2 V, depending on the layer, so only the mean of many is a prediction. A state's shares are as the DFT code divides it among the atoms, and another division would give other shares.", "zero_of_the_shifts": "The blank only adds HfO₂ to HfO₂, which should shift nothing, yet its vacuum step lies 0.26 ± 0.05 V from that of the stack with no layer, for an unknown cause. So the zero of these shifts is unsure by about that much, and those from the blank were mostly more negative than the measured ones.", "threshold_shift_of_all_cells_V": {"mean": -0.332, "standard_error": 0.072, "cells": 120, "mean_from_the_stack_with_no_layer": -0.061}, "r2SCAN": {"vacuum_step_hafnia_less_silica_eV": -1.198, "slab_gap_eV": 3.597, "highest_filled_state_shares": {"Si": 0.03, "O": 0.93, "Hf": 0.01, "Lu": 0.03, "Sn": 0.0}, "lowest_empty_state_shares": {"Si": 0.01, "O": 0.55, "Hf": 0.16, "Lu": 0.03, "Sn": 0.24}, "threshold_shift_V": -0.894, "largest_force_left_eV_per_angstrom": 0.051, "dopants": {"Lu": {"effective_coordination_number": 5.52, "oxygen_bond_angstrom": 2.223, "share_of_its_oxygens_on_Si": 0.59, "share_of_its_oxygens_on_Hf": 0.48}, "Sn": {"effective_coordination_number": 5.45, "oxygen_bond_angstrom": 2.065, "share_of_its_oxygens_on_Si": 0.2, "share_of_its_oxygens_on_Hf": 0.6}}, "Si_O_Si_bridges": 39, "oxygens_on_one_Si": 18, "O_O_bonds": 0}, "structure_from_the_learned_potentials": {"cell_angstrom": [10.5, 10.5, 29.0], "elements": "Si O Si Si Si O O O O Si O O Si O O O O O Si O O Si O O Si Si O Si O Si O O O O Si O O Si O Si O O O Si Si O Si Si Si O Si O O O Si O O O O O O O O Si O O O O O Si O O O Hf Hf Hf Hf Hf Hf O Hf O Hf O O O O O Hf Hf O O O O Hf O O O Hf O O O O O Hf O O O O Hf Hf Hf Hf O O O O O O O O Hf O Hf O O O Hf O O O O Hf O O O O Hf O Hf O O Hf O Lu O O O O Lu O Lu Sn Lu O O O O Lu O Sn Lu O O O", "tags": "111101100011101111100011001001100010010001111001001111000110010000110111121221211111212122211222211112121211212212112211112112211122112222221222111111111111111111111", "positions_angstrom": [[9.733, 2.931, 14.58], [7.188, 8.236, 13.681], [6.354, 6.902, 13.505], [2.169, 7.111, 9.44], [8.864, 7.868, 6.329], [10.298, 10.194, 11.72], [1.274, 5.779, 9.819], [5.533, 2.681, 6.666], [7.373, 4.471, 6.026], [2.384, 2.802, 8.882], [4.742, 0.196, 14.164], [9.368, 4.518, 10.277], [4.445, 5.676, 11.894], [10.433, 10.126, 8.557], [3.572, 9.603, 9.499], [8.721, 0.857, 9.867], [8.331, 8.736, 10.387], [3.156, 1.776, 9.852], [7.569, 7.816, 9.286], [9.747, 3.645, 5.378], [7.304, 3.575, 8.471], [9.928, 2.061, 5.758], [7.259, 5.587, 13.234], [0.342, 6.927, 12.641], [4.35, 5.27, 8.786], [6.373, 3.944, 7.177], [2.106, 7.986, 10.833], [0.784, 9.171, 7.545], [3.167, 4.187, 8.667], [0.514, 4.469, 10.455], [0.739, 4.27, 12.038], [6.188, 0.344, 5.648], [8.029, 0.079, 7.493], [1.421, 7.861, 8.231], [2.076, 8.641, 15.225], [2.064, 2.247, 7.419], [4.922, 0.519, 8.0], [3.759, 0.424, 10.468], [10.311, 8.581, 6.408], [8.949, 4.845, 6.159], [3.718, 6.763, 8.866], [5.3, 2.134, 12.546], [8.626, 3.452, 13.56], [8.392, 4.789, 9.006], [5.18, 9.827, 9.1], [1.906, 10.106, 6.862], [2.13, 1.106, 6.285], [8.789, 10.221, 11.117], [5.07, 1.144, 6.5], [5.334, 5.141, 7.518], [4.129, 1.254, 13.114], [4.543, 4.532, 13.027], [7.8, 0.07, 12.362], [7.577, 6.159, 9.513], [7.746, 10.481, 5.887], [3.649, 1.097, 5.702], [9.071, 6.394, 5.654], [4.802, 5.117, 10.394], [5.322, 6.993, 12.228], [9.815, 1.931, 7.387], [0.899, 1.515, 5.287], [5.404, 0.278, 10.429], [9.45, 4.824, 7.716], [9.256, 0.728, 8.326], [8.181, 7.773, 7.814], [7.981, 8.925, 5.448], [2.213, 8.515, 13.514], [3.241, 0.301, 11.992], [8.751, 1.072, 5.17], [1.811, 7.393, 12.32], [6.088, 8.512, 9.02], [1.007, 3.165, 9.635], [2.769, 2.028, 13.629], [7.041, 9.104, 23.401], [7.833, 3.678, 20.211], [8.791, 6.52, 22.302], [5.288, 1.268, 22.299], [10.067, 0.578, 16.23], [5.289, 6.518, 22.303], [5.944, 1.123, 17.634], [6.963, 0.356, 19.276], [5.754, 9.178, 19.226], [7.048, 10.197, 14.202], [0.38, 4.116, 14.653], [1.788, 10.399, 23.77], [8.534, 1.502, 20.228], [0.044, 5.111, 21.822], [10.185, 6.567, 17.857], [0.04, 9.107, 23.402], [1.789, 6.518, 22.306], [0.036, 10.361, 21.817], [4.352, 6.202, 17.528], [8.379, 9.318, 19.56], [3.538, 10.356, 21.815], [0.04, 3.855, 23.403], [7.041, 2.381, 22.011], [1.787, 2.705, 23.827], [5.292, 1.039, 20.243], [7.218, 2.418, 16.837], [1.767, 6.194, 20.194], [9.611, 3.757, 19.617], [8.791, 7.956, 23.829], [6.943, 3.552, 18.568], [5.289, 10.397, 23.772], [7.21, 7.663, 19.521], [0.041, 7.637, 22.011], [8.488, 0.935, 17.818], [0.542, 1.58, 17.79], [8.788, 10.397, 23.776], [3.667, 6.14, 19.473], [8.791, 1.269, 22.301], [3.54, 9.104, 23.4], [0.052, 5.468, 19.45], [1.789, 7.958, 23.83], [6.06, 9.486, 15.999], [5.497, 6.672, 14.892], [7.042, 10.354, 21.816], [3.539, 7.631, 22.014], [7.175, 7.408, 17.545], [3.33, 8.12, 19.236], [1.11, 4.39, 17.908], [5.326, 7.734, 16.481], [0.039, 2.389, 22.008], [3.894, 9.91, 19.747], [2.633, 5.058, 15.504], [7.041, 7.631, 22.012], [8.787, 5.147, 23.773], [2.28, 2.333, 18.424], [8.635, 6.276, 20.146], [3.257, 0.46, 18.23], [5.29, 2.705, 23.826], [3.536, 5.104, 21.82], [10.153, 0.392, 19.252], [3.281, 2.427, 16.625], [7.037, 5.105, 21.818], [3.539, 2.382, 22.012], [5.288, 5.146, 23.776], [3.538, 3.853, 23.403], [8.791, 2.706, 23.829], [1.787, 1.27, 22.298], [1.558, 1.165, 20.083], [5.29, 7.956, 23.826], [7.04, 3.853, 23.401], [1.789, 5.148, 23.782], [9.165, 7.948, 16.569], [9.453, 6.176, 15.325], [3.555, 4.053, 18.764], [6.956, 1.624, 14.973], [5.801, 3.768, 15.923], [4.366, 0.442, 16.314], [1.113, 7.52, 15.82], [9.427, 5.526, 13.29], [0.691, 5.543, 16.274], [2.357, 4.139, 13.524], [3.51, 8.759, 15.985], [10.438, 1.508, 14.281], [10.327, 9.614, 17.692], [2.86, 6.092, 12.297], [6.402, 3.487, 13.74], [9.183, 2.655, 16.087], [4.056, 4.319, 16.754], [1.212, 0.229, 13.102], [5.509, 6.53, 20.186], [1.317, 10.104, 15.26], [8.78, 9.818, 15.337]]}, "structure_after_r2SCAN": {"cell_angstrom": [10.5, 10.5, 29.0], "elements": "Si O Si Si Si O O O O Si O O Si O O O O O Si O O Si O O Si Si O Si O Si O O O O Si O O Si O Si O O O Si Si O Si Si Si O Si O O O Si O O O O O O O O Si O O O O O Si O O O Hf Hf Hf Hf Hf Hf O Hf O Hf O O O O O Hf Hf O O O O Hf O O O Hf O O O O O Hf O O O O Hf Hf Hf Hf O O O O O O O O Hf O Hf O O O Hf O O O O Hf O O O O Hf O Hf O O Hf O Lu O O O O Lu O Lu Sn Lu O O O O Lu O Sn Lu O O O", "tags": "111101100011101111100011001001100010010001111001001111000110010000110111121221211111212122211222211112121211212212112211112112211122112222221222111111111111111111111", "positions_angstrom": [[9.784, 2.701, 14.451], [7.351, 7.999, 13.509], [6.456, 6.698, 13.389], [2.166, 7.085, 9.414], [8.864, 7.868, 6.329], [10.322, 10.081, 11.616], [1.255, 5.753, 9.761], [5.533, 2.681, 6.666], [7.373, 4.471, 6.026], [2.384, 2.802, 8.882], [4.78, -0.045, 14.006], [9.36, 4.521, 10.272], [4.485, 5.556, 11.851], [10.433, 10.126, 8.557], [3.529, 9.574, 9.382], [8.725, 0.859, 9.862], [8.315, 8.711, 10.328], [3.134, 1.762, 9.863], [7.538, 7.79, 9.261], [9.747, 3.645, 5.378], [7.304, 3.575, 8.471], [9.928, 2.061, 5.758], [7.299, 5.358, 13.045], [0.371, 6.8, 12.565], [4.35, 5.27, 8.786], [6.373, 3.944, 7.177], [2.137, 7.919, 10.821], [0.784, 9.171, 7.545], [3.167, 4.187, 8.667], [0.509, 4.441, 10.392], [0.769, 4.175, 11.955], [6.188, 0.344, 5.648], [8.029, 0.079, 7.493], [1.421, 7.861, 8.231], [2.133, 8.404, 15.153], [2.064, 2.247, 7.419], [4.922, 0.519, 8.0], [3.728, 0.364, 10.387], [10.311, 8.581, 6.408], [8.949, 4.845, 6.159], [3.718, 6.763, 8.866], [5.268, 1.958, 12.419], [8.698, 3.227, 13.412], [8.382, 4.785, 8.997], [5.153, 9.774, 9.044], [1.906, 10.106, 6.862], [2.13, 1.106, 6.285], [8.809, 10.166, 11.051], [5.07, 1.144, 6.5], [5.334, 5.141, 7.518], [4.141, 1.044, 13.014], [4.596, 4.375, 12.938], [7.817, -0.022, 12.288], [7.553, 6.139, 9.492], [7.746, 10.481, 5.887], [3.649, 1.097, 5.702], [9.071, 6.394, 5.654], [4.86, 5.052, 10.343], [5.347, 6.875, 12.191], [9.815, 1.931, 7.387], [0.899, 1.515, 5.287], [5.369, 0.189, 10.388], [9.45, 4.824, 7.716], [9.256, 0.728, 8.326], [8.181, 7.773, 7.814], [7.981, 8.925, 5.448], [2.293, 8.314, 13.458], [3.225, 0.123, 11.893], [8.751, 1.072, 5.17], [1.851, 7.234, 12.264], [6.054, 8.458, 8.964], [0.972, 3.137, 9.567], [2.791, 1.813, 13.556], [7.055, 8.676, 23.181], [7.886, 3.298, 20.006], [8.805, 6.092, 22.082], [5.302, 0.84, 22.08], [10.112, 0.322, 16.08], [5.302, 6.089, 22.083], [5.991, 0.845, 17.437], [6.988, -0.044, 19.017], [5.736, 8.784, 18.877], [7.132, 9.943, 14.091], [0.451, 3.859, 14.528], [1.801, 9.97, 23.551], [8.54, 1.101, 20.014], [0.058, 4.683, 21.603], [10.217, 6.243, 17.695], [0.054, 8.678, 23.182], [1.802, 6.09, 22.087], [0.05, 9.932, 21.598], [4.391, 5.886, 17.344], [8.37, 8.914, 19.323], [3.551, 9.927, 21.596], [0.054, 3.426, 23.184], [7.054, 1.953, 21.792], [1.801, 2.276, 23.607], [5.322, 0.604, 20.019], [7.265, 2.15, 16.661], [1.777, 5.794, 19.995], [9.659, 3.342, 19.376], [8.804, 7.527, 23.609], [6.972, 3.27, 18.388], [5.302, 9.968, 23.552], [7.216, 7.268, 19.32], [0.054, 7.208, 21.792], [8.522, 0.612, 17.604], [0.578, 1.299, 17.649], [8.801, 9.969, 23.556], [3.667, 5.796, 19.269], [8.804, 0.84, 22.082], [3.554, 8.676, 23.18], [0.065, 5.08, 19.243], [1.803, 7.53, 23.61], [6.134, 9.204, 15.838], [5.656, 6.464, 14.799], [7.055, 9.926, 21.596], [3.552, 7.202, 21.794], [7.248, 7.04, 17.357], [3.3, 7.768, 19.029], [1.167, 4.084, 17.711], [5.395, 7.473, 16.398], [0.053, 1.96, 21.789], [3.881, 9.552, 19.516], [2.692, 4.805, 15.354], [7.054, 7.203, 21.793], [8.8, 4.718, 23.554], [2.345, 2.004, 18.239], [8.629, 5.844, 19.927], [3.279, 0.13, 18.01], [5.303, 2.276, 23.606], [3.549, 4.675, 21.6], [10.211, 0.068, 19.065], [3.337, 2.131, 16.45], [7.051, 4.677, 21.598], [3.552, 1.953, 21.793], [5.301, 4.718, 23.556], [3.552, 3.425, 23.184], [8.805, 2.277, 23.609], [1.8, 0.842, 22.078], [1.636, 0.767, 19.889], [5.304, 7.527, 23.607], [7.053, 3.424, 23.182], [1.803, 4.719, 23.563], [9.215, 7.662, 16.42], [9.511, 5.912, 15.166], [3.606, 3.721, 18.581], [7.018, 1.383, 14.802], [5.845, 3.496, 15.74], [4.42, 0.153, 16.144], [1.18, 7.256, 15.709], [9.476, 5.32, 13.124], [0.753, 5.275, 16.111], [2.416, 3.921, 13.387], [3.574, 8.502, 15.894], [10.473, 1.268, 14.162], [10.387, 9.316, 17.532], [2.889, 5.932, 12.203], [6.464, 3.257, 13.567], [9.229, 2.427, 15.956], [4.105, 4.018, 16.577], [1.258, -0.003, 13.016], [5.509, 6.169, 19.978], [1.383, 9.87, 15.188], [8.852, 9.551, 15.191]]}, "run_times": ["melt and quench of 2 cells with the learned potential PET-MAD, 64 runs (165 atoms): 3,863 to 7,156 s each on 4 vCPUs (AMD EPYC).", "r²SCAN relaxation, 128 runs (165 atoms): 141 to 1,082 s each on 16 vCPUs (AMD EPYC, Intel Xeon).", "HSE06 single point, 4 runs (165 atoms): 471 to 678 s each on 16 vCPUs (AMD EPYC)."]}